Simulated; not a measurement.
{"step": "CCHC* → CCC* + H*", "face": "Al₃Ti(110)", "about": "Part of a network of reactions for the thermal atomic layer deposition of Al3Ti on itself. The slab was cut from the crystal at rev-vdW-DF2's lattice (a = 3.833, c = 8.610 Å), and is 8.1 Å thick, with its lowest 57% of atoms held and Al outermost. In rev-vdW-DF2 it had the lowest surface energy of 23 endings of 9 low-index faces that aren't polar, each in its smallest cell, at chemical potentials midway between those of the film's equilibria with its two neighbouring solids. In rev-vdW-DF2's tests of this slab with Cl, CO and an adatom, a finer k-mesh than the energies' moved an energy of adsorption by up to 0.03 eV (1.9%), a wider cell (where the site was the same) by 0.007 eV (0.5%), and more held layers by 0.07 eV (4.5%), where the percentages are of those energies' mean size.", "method": "Plane-wave PAW DFT in our DFT code. rev-vdW-DF2 made the structures and vibrations, from starts that learned potentials proposed, and r²SCAN+rVV10, optB88-vdW and RPBE are single points on those structures. optB88-vdW is close kin to rev-vdW-DF2, so their agreement shows little, and RPBE has no dispersion, so it binds large fragments too weakly. A star marks what is adsorbed. Each fragment is alone in its cell on a clean face, where a film that grows is crowded and rough. Energies are electronic, with no zero-point energy unless they say so. The slab is Al66Ti18, with its lowest 48 atoms held, in a cell of 1.40 nm² by 22.5 Å, with a dipole correction. Its k-mesh is 2×2 shifted for structures and 3×3 shifted for energies, which are extrapolated from a Gaussian smearing of 0.2 eV. Each energy had a search for lower electronic states. rev-vdW-DF2's also tested for a magnet, and the other methods have spin only where it found one. Wavenumbers are with the slab held still, so by the reduced mass the stretch of a bond to one of its atoms is too low, by up to about half where that atom is much the lighter. Reactants and products are each at their lowest found, and apart, from runs that aren't among those timed here. Atoms count as bonded within 1.22 times the sum of their covalent radii plus 0.1 Å, and hollows of different stacking aren't told apart.", "search": "The learned potential PET-MAD began 18 scans and 40 guesses with the bonds half made, and refined the lowest, which it also tried at 24 other places. Another learned potential climbed from 32 copies of the lowest tops. DFT tried 1 of the lowest paths, and a lower one may exist. Moves between sites and conformers are taken to be faster than the step. One calculator jumped between all these structures, which is the likely cause of any warning on its trajectory's energy.", "known_errors": ["Against 15 barriers of small molecules on Ru, Rh, Ir and NiAl, derived from measurements (three are those of functionals that match molecular beams, one of them RPBE), the mean absolute error was 0.41 eV (46% of the mean size) in rev-vdW-DF2, 0.50 (55%) in r²SCAN+rVV10, 0.35 (39%) in optB88-vdW and 0.16 (18%) in RPBE. On average rev-vdW-DF2 put the 7 from the gas 0.56 eV (77%) too low, the 5 splittings on the surface 0.29 eV (31%) too low and the 3 recombinations 0.28 eV (22%) too high. In rev-vdW-DF2, 29 differences between them of over 0.2 eV (0.87 on average) were 58% off, and 86% had the right sign. So rev-vdW-DF2 missed our pass mark (0.2 eV and 25%, with differences under 50% off and 85% right in sign). RPBE met it. Trends between faces are barely tested. No measured case had a halogen, a precursor or a large ligand, or was on Mo or a silicide.", "A random 162 steps were searched again on PET-MAD alone, about three times as hard and from another seed. In rev-vdW-DF2 its top was over 0.1 eV lower (about 14% of a typical barrier) in 24, and that much higher in 11. Only 10 of the lower ones were converged saddles that lead to the products, and those were at most 0.5 eV lower.", "As a test of the program alone, VASP made r²SCAN+rVV10 single points on the same structures for 1099 steps of smaller fragments without spin. Its barriers differed from our DFT code's by a mean 0.004 eV (0.6% of their mean size), and by at most 0.03."], "outcome": "The top is a saddle that was converged on DFT's forces, with a negative curvature along its mode. DFT relaxations from its two sides gave the structures before and after it. Those could stop at 0.05 eV/Å, so either may be a shelf and no true minimum.", "top_above_the_reactants_eV": {"rev-vdW-DF2": 1.43, "r²SCAN+rVV10": 1.52, "optB88-vdW": 1.46, "RPBE": 1.5, "range": "0.09 eV, 6% of their mean size (0.09 eV without RPBE)"}, "reaction_energy_eV": {"rev-vdW-DF2": -0.05, "r²SCAN+rVV10": -0.15, "optB88-vdW": -0.06, "RPBE": 0.0, "range": "0.15 eV, of values near zero (0.10 eV without RPBE)", "signs": "too near zero to tell"}, "rates": {"about": "By transition-state theory, at kT/h over the highest in free energy of the top and the two sides, with no tunnelling, diffusion or count of equivalent paths. Where two fragments meet, a constant is per site, and is to be multiplied by both coverages. The adsorbate's atoms vibrate harmonically on a rigid slab, with imaginary modes and those under 50 cm⁻¹ raised to that, which understates the entropy of what is loosely bound.", "°C": [200, 300, 400], "forward": {"rev-vdW-DF2_zero_point_change_to_the_top_eV": -0.16, "rev-vdW-DF2_prefactor_over_the_top_at_300_°C_per_s": "1.0e+13", "log10_rate_constant_per_s": {"rev-vdW-DF2": [-0.7, 1.8, 3.5], "r²SCAN+rVV10": [-1.5, 1.1, 2.9], "optB88-vdW": [-0.9, 1.5, 3.3], "RPBE": [-1.4, 1.2, 3.0], "range": [0.8, 0.7, 0.6], "range_without_RPBE": [0.8, 0.7, 0.6]}}, "backward": {"rev-vdW-DF2_zero_point_change_to_the_top_eV": -0.04, "rev-vdW-DF2_prefactor_over_the_top_at_300_°C_per_s": "8.0e+12", "log10_rate_constant_per_s": {"rev-vdW-DF2": [-2.5, 0.2, 2.1], "r²SCAN+rVV10": [-4.4, -1.3, 0.8], "optB88-vdW": [-2.9, -0.1, 1.9], "RPBE": [-2.7, 0.0, 2.0], "range": [1.9, 1.5, 1.3], "range_without_RPBE": [1.9, 1.5, 1.3]}}}, "in_rev-vdW-DF2": {"apart": {"CCHC*": "C to 2 Al and 1 Ti (×2); C to 1 Ti", "CCC*": "C to 2 Al and 1 Ti (×2); C to 1 Ti", "H*": "H to 2 Al and 1 Ti"}, "along_the_path": {"before": {"eV_against_the_top_on_the_structures_mesh": -1.41, "parting_C2–H3_Å": 1.11, "bonded": "C to 2 Al and 1 Ti (×2); C to 1 Ti"}, "top": {"eV_against_the_top_on_the_structures_mesh": 0.0, "parting_C2–H3_Å": 1.32, "bonded": "C to 2 Al and 1 Ti (×2); C to 1 Ti; H to 1 Al"}, "after": {"eV_against_the_top_on_the_structures_mesh": -1.19, "parting_C2–H3_Å": 2.2, "bonded": "C to 2 Al and 1 Ti (×2); C to 1 Ti; H to 1 Al and 1 Ti"}}, "at_the_top": {"bonds_to_the_slab_Å": {"C1–Al(s)": [1.94, 1.97], "C1–Ti(s)": [2.48], "C2–Ti(s)": [2.18], "H3–Al(s)": [1.97], "C4–Al(s)": [1.94, 1.97], "C4–Ti(s)": [2.48]}, "own_bonds_Å": {"C1–C2": 1.38, "C2–H3": 1.32, "C2–C4": 1.38}, "bader_charge_e": -3.52, "bader_charges_e": {"C1": -1.46, "C2": -0.28, "H3": -0.32, "C4": -1.46}, "work_function_eV": {"clean": 4.3, "with_it": 4.39}, "d_band_centre_of_the_bonded_atoms_when_clean_eV": 1.23, "largest_move_of_a_slab_atom_Å": 0.4, "wavenumbers_cm-1": "1172i 236 327 437 440 477 527 682 991 1150 1262 1453", "structure_Å": "C1 0.00 0.00 0.86; C2 -0.39 1.32 0.91; H3 -1.56 1.32 0.29; C4 0.00 2.64 0.86; Ti(s) -0.03 1.32 -1.24; Al(s) -1.42 -1.18 0.16; Al(s) 1.54 -0.92 0.15; Al(s) -2.80 1.32 -1.25; Al(s) 1.54 3.56 0.15; Al(s) -1.42 3.82 0.17"}}, "run_times": ["a search for a fragment's poses with the learned potential PET-MAD (88 atoms): 661 s on 16 vCPUs (Intel Xeon).", "a search for a step's saddles with the learned potential PET-MAD (88 atoms): 1,403 s on 16 vCPUs (Intel Xeon).", "rev-vdW-DF2 search for a saddle and its ends in our DFT code, with the learned potential PET-MAD choosing the steps (88 atoms): 824 s on 16 vCPUs (Intel Xeon).", "rev-vdW-DF2 relaxation of a slab in our DFT code (84 atoms): 22 s on 16 vCPUs (AMD EPYC).", "rev-vdW-DF2 single point on a slab in our DFT code, with a search for lower electronic states, 3 runs (84 to 88 atoms): 23 to 290 s each on 16 vCPUs (AMD EPYC, Intel Xeon).", "r²SCAN+rVV10 single point on a slab in our DFT code, with a search for lower electronic states, 2 runs (84 to 88 atoms): 110 to 263 s each on 16 vCPUs (AMD EPYC, Intel Xeon).", "optB88-vdW single point on a slab in our DFT code, with a search for lower electronic states, 2 runs (84 to 88 atoms): 43 to 96 s each on 16 vCPUs (AMD EPYC, Intel Xeon).", "RPBE single point on a slab in our DFT code, with a search for lower electronic states, 2 runs (84 to 88 atoms): 31 to 44 s each on 16 vCPUs (AMD EPYC, Intel Xeon).", "searches for saddles and their ends with a learned potential, and not DFT (88 atoms): 6 s on one shared H100.", "rev-vdW-DF2 force constants of an adsorbate by finite differences in our DFT code (88 atoms): 293 s on 16 vCPUs (AMD EPYC)."]}